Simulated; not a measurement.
{"formula": "ZrO2", "space_group": "P4_2/nmc", "property": "point defect", "of": {"defect": "Cr on Zr's site"}, "method": {"name": "HSE06 supercell at one k-point, with the atoms relaxed from where r²SCAN left them after a search in PBEsol, and corrected for its size", "program": "VASP 6.6.1, with our DFT code for the band gap and the permittivities, and pydefect 0.10.1 for the correction", "known_error": "Twelve levels of V to Ni in five semiconductors, none an oxide or halide, lay 0.2 eV too near the valence band on average and up to 0.75; those tests had no relaxation in the hybrid. This method failed a later check on 3d metals on a host atom's site, though it would have passed without the cases in Ge. It missed 10 of 29 measured levels, and we allowed at most a fifth. With each missed one put at a band edge, it was off by 22% of the gap on average, and a guess of mid-gap by 22%. That leaves out 16 more, which it hadn't settled or hadn't been run for. Of the 14 in hosts other than Ge it missed 1, and was off by 9%, against that guess's 22%."}, "notes": ["Charges from +2 to −4 were calculated, in a supercell of 60 atoms whose images lie 9.6 Å apart. There, at one mean-value k-point, away from Γ, VASP relaxed 45 defect structures with PBEsol, and then, with r²SCAN, the best at each charge that the defect held. A relaxation stops, often at its first step in the second functional, once it is predicted to gain under 4 meV more in the first or 8 meV in the second, and that gain is counted. One that runs out of steps may have up to 50 meV left. The size correction (after Kumagai and Oba) uses a static permittivity of 18 to 75 by axis.", "Only the nearest neighbours are listed, so longer bonds may be left out.", "The remaining notes are on the crystal's structure and ground state.", "The gap in r²SCAN is typically 20 to 30% too narrow, by our tests."], "caution": "Some of these results are doubtful; see the notes after them.", "structure": {"origin_choice": 2, "cell": {"a": 3.601, "c": 5.228}, "sites": [["Zr", "2a", 0.75, 0.25, 0.75], ["O", "4d", 0.25, 0.25, 0.0532]], "relaxed_in": "r²SCAN", "starting_structure": "a calculated one from the Materials Project"}, "values": {"host_band_gap_eV": 5.72}, "ground_state": {"method": "r²SCAN", "program": "our DFT code", "energy_above_hull_meV_per_atom": 27, "magnetic_order": "none"}, "notes_on_the_results": {"notes": ["VASP then relaxed the perfect cell and seven of the defect's structures in HSE06, on the same lattice. The perfect cell's atoms hardly moved. The valence-band top is the perfect cell's highest level, moved by r²SCAN's step from its k-point to the true top. The gap of 5.72 eV is HSE06's by our DFT code on r²SCAN's structure, plus the 0.01 eV by which relaxing widened it at the cell's k-point.", "With r²SCAN, VASP also ran the states that are stable or nearly so in a larger supercell, of 144 atoms whose images lie 12.7 Å apart, but not every run there finished and came to rest. So they all keep the first cell's energies.", "As the Fermi level rises through the gap, the defect's charge seems to go from +2 to +1, then 0, then −1, then −2, then −4. (+2/+1) lies 1.60 eV above the valence-band top and 4.12 eV below the conduction-band bottom. (+1/0) lies 1.68 eV above the valence-band top and 4.04 eV below the conduction-band bottom. (0/−1) lies 2.30 eV above the valence-band top and 3.42 eV below the conduction-band bottom. (−1/−2) lies 4.39 eV above the valence-band top and 1.33 eV below the conduction-band bottom. (−2/−4) isn't settled: at a charge of −3, a further hole may well be held like the one before it, but this method can't show by how much. Whatever that state's energy, the charges −2 and −4 cross 5.70 eV above the valence-band top and 0.02 eV below the conduction-band bottom. The charge of −2 may not be stable at all, since the state at a charge of −3 may lie lower.", "Counting from the valence-band top, the study from r²SCAN's energies, in HSE06's gap of 5.71 eV on r²SCAN's structure, has (+2/+1) at 2.03 eV; (+1/0) at 2.09 eV; (0/−1) at 2.73 eV; (−1/−2) at 4.72 eV; (−2/−3) at 5.52 eV; (−3/−4) at 5.55 eV.", "At a charge of +2, it has 4 O at 1.64 Å, where Zr had 8 O at 2.07 to 2.40 Å (of which 4 O are now 2.74 Å away). At a charge of +1, with one unpaired electron and 92% of the atoms' spin on one Cr, it has 4 O at 1.71 Å, where Zr had 8 O at 2.07 to 2.40 Å (of which 4 O are now 2.73 Å away). At a charge of 0, with two unpaired electrons and 95% of the atoms' spin on one Cr, it has 4 O at 1.82 Å, where Zr had 8 O at 2.07 to 2.40 Å (of which 4 O are now 2.61 to 2.69 Å away). At a charge of −1, with three unpaired electrons and 96% of the atoms' spin on one Cr, it has 6 O at 1.95 to 2.10 Å, where Zr had 8 O at 2.07 to 2.40 Å (of which 2 O are now 2.96 Å away), and lies 0.3 Å off the site. At a charge of −2, with four unpaired electrons and 97% of the atoms' spin on one Cr, it has 6 O at 2.00 to 2.32 Å, where Zr had 8 O at 2.07 to 2.40 Å (of which 2 O are now 2.90 Å away), and lies 0.4 Å off the site.", "In HSE06 some of the charge is in a band at a charge of −3, so that state is left out.", "The defect's own relaxation in HSE06 gained 0.05 eV at +2, 0.03 eV at +1, 0.01 eV at 0, 0.01 eV at −1, 0.04 eV at −2 and 0.06 eV at −4.", "At a charge of 0 the defect can capture an electron from the conduction-band bottom, which frees 3.42 eV. The atoms then move, by 5.1 amu^½ Å in mass-weighted distance, and give 2.01 eV to phonons, so the emission peaks at 1.41 eV. Of that relaxation, 0.40 eV is the correction for the cell's size, mostly for the ions' polarisation beyond it. The motion and its forces are only those within the cell. By the forces that set off that motion, the phonons' mean energy is 60 meV, and so the Huang–Rhys factor is 33. That makes the band 0.82 eV wide at half its height in the cold, and 0.90 eV at 300 K. The two states' parabolas cross 0.25 eV up, which is the classical barrier to capture without light. Any error in HSE06's gap passes into these energies. Stiff modes rule the phonons' mean energy, so the Huang–Rhys factor is a lower bound. This isn't the light of a transition within Cr's own d or f shells, which wasn't calculated. In our one test, HSE06 put the emission of C in GaN 0.6 eV too low.", "At a charge of 0 and −4 at least one starting structure didn't settle, or rearranged the whole cell, and is left out. Where Cr has a partly filled d or f shell, its levels are less sure, since its starting structures and spins come from semilocal functionals, and a hybrid too can misplace such a shell.", "These further numbers aren't settled. A state at a charge of −3 isn't counted, since some of the charge is in a band. If it is counted, then by HSE06's own states, at +2, +1, 0, −1, −2, −3 and −4, (−2/−3) lies 0.11 eV below the conduction-band bottom, and (−3/−4) lies 0.08 eV inside the conduction band. The energy of so spread an electron depends on the cell. At its one k-point, the perfect crystal's lowest empty level lies 0.14 eV above the conduction-band bottom, and the electron gains up to 0.19 eV by exchange with itself.", "The charge +1 is stable by only 0.04 eV, which is within this method's error, so it may not be stable at all. HSE06 often makes so wide a gap too narrow, by a few tenths of an eV or, in the widest, by over 2 eV, so levels may lie further from one edge or both than is given, and one just inside the true gap may be missed.", "This defect has no settled list of stable charges in HSE06 or DD-RSH-CAM, so the functionals aren't compared on those, or on whether it has donor or acceptor levels. Of the levels that can be compared, (+2/+1) differs most: r²SCAN, HSE06 and DD-RSH-CAM put it 36%, 28% and 21% of the way up their gaps, and differ by 15% of the gap. Levels that aren't settled in HSE06 or DD-RSH-CAM are left out of this comparison, and the functionals may differ more on those. These results aren't independent: each hybrid starts from r²SCAN's structures and spins and tries no other charge, and r²SCAN takes HSE06's band edges.", "Across a series of dopants on Zr's site in this crystal, r²SCAN, HSE06 and DD-RSH-CAM mostly agree on the trend of the levels that all three give as values. Among 11 dopants, 37 pairs of those levels have the same charges and lie at least 5% of the gap apart in some functional, and all three put 35 of these pairs in the same order. That leaves out any level that one of them doesn't settle, on which they may agree less. On whether a dopant can turn positive, negative, both or neither anywhere in the gap, they agree for 9 of the 9 whose stable charges all three give.", "The remaining notes are on the crystal's structure and ground state.", "The crystal lies 27 meV per atom above another structure of this formula, a measured one (COD 2300296) in space group P2_1/c."]}, "run_times": {"this_property": ["Our DFT code, r²SCAN single point (6 atoms, 150 k-points): 6 s on 4 vCPUs (Intel Xeon).", "Our DFT code, HSE06 single point with band energies (6 atoms, 72 k-points, bands at 4 k-points): 11 s on 16 vCPUs (AMD EPYC).", "Our DFT code, r²SCAN single point with band energies (6 atoms, 256 k-points, bands at 4 k-points): 9 s on 4 vCPUs (Intel Xeon).", "Our DFT code, r²SCAN DFPT Γ-point phonons, permittivity and Born charges with their ground state (6 atoms, 150 k-points, further k-points of its own for the field's response): 19 s on 4 vCPUs (AMD EPYC).", "pydefect, finite-size charge corrections, 57 runs: 1 to 4 s each on 4 vCPUs (AMD EPYC), summing to 2.1 min.", "Its runs, timed or not, include those on the perfect crystal, and the semilocal search for the defect's structures."]}}